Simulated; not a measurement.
{"formula": "CrNi6Ag", "space_group": "P4/mmm", "property": "magnetic moments under pressure", "method": {"name": "r²SCAN, from cells of slightly less and more volume with the shape and atoms relaxed, at 0 K", "program": "dft", "known_error": "In our tests of r²SCAN on three strongly magnetic metals, the net moment's fall with pressure was within 12% of the measured one in two of them, but three times too small in YFe₂, and in 29 crystals whose d ln m/d ln V was 1 or more, another meta-GGA found no magnetic order in half, and typically differed by a factor of two in the rest."}, "notes": ["The remaining notes are on the crystal's structure and ground state.", "r²SCAN puts the magnetic metals Cr, Fe and Co too low in energy beside many of their compounds, so one that has been made can seem unstable, most of all where that element is among its competing phases.", "r²SCAN can give a metal moments that are too large, or that the real one lacks, and can choose the wrong order."], "caution": "The crystal's structure or ground state is in some doubt; see the notes after the results.", "values": {"log_moment_slope_with_log_volume": 2.18, "hydrostatic_bulk_modulus_GPa": 181}, "structure": {"cell": {"a": 3.587, "c": 7.176}, "sites": [["Cr", "1a", 0, 0, 0], ["Ni", "1c", 0.5, 0.5, 0], ["Ni", "1d", 0.5, 0.5, 0.5], ["Ni", "4i", 0, 0.5, 0.2379], ["Ag", "1b", 0, 0, 0.5]], "relaxed_in": "r²SCAN", "starting_structure": "a guess, made by putting other elements into a known structure and scaling its cell"}, "ground_state": {"method": "r²SCAN", "program": "dft", "energy_above_hull_meV_per_atom": 146, "magnetic_order": "ferrimagnetic"}, "notes_on_the_results": {"notes": ["With 2% less and more volume (steps of 0.02 in ln V), and the shape and atoms relaxed, in the same magnetic order, the pressure changes by +3.81 and −3.43 GPa, which is a bulk modulus of 181 GPa. Each 1% of volume changes a by 0.32% and c by 0.35%.", "The integral of the spin density's size, which is 0.71 μB per atom, changes by −4.29% when squeezed and by +4.44% when stretched, so d ln m/d ln V is 2.18. The net moment changes by −0.103 and +0.116 μB per formula unit.", "The remaining notes are on the crystal's structure and ground state.", "In its magnetic order, a distortion shifts atoms by up to 0.01 Å, which is averaged out in the structure that is given."]}, "run_times": {"this_property": ["r²SCAN relaxation in a fixed cell, 7 runs (16 atoms, 512 k-points, spin-polarised): from 22 s (1 step) to 67 s (2 steps) on 16 vCPUs, summing to 5.3 min."]}}